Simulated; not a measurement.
{"formula": "Na7O2BrCl2", "space_group": "I4/mmm", "property": "effective masses", "method": {"name": "r²SCAN without spin–orbit coupling or phonons, as the bare bands' conductivity masses, averaged over each edge's carriers at 300 K", "program": "The DFT code and BoltzTraP2 26.3.1", "known_error": "We have no test on bands as narrow as its holes', whose masses depend strongly on the functional, and whose real carriers often hop as small polarons, while in our tests the electrons' masses of 12 semiconductors were 8% off HSE06's."}, "notes": ["A carrier's mass is the harmonic mean over directions.", "The distance to the next band is the least at one k-point, among the states within 0.1 eV of the edge.", "Values are capped at 50 mₑ. A heavier mass is only rough, and the interpolation's noise can make it far too light.", "The remaining notes are on the crystal's structure and ground state.", "The gap in r²SCAN is typically 20 to 30% too narrow, by our tests."], "structure": {"cell": {"a": 4.469, "c": 23.198}, "sites": [["Na", "2a", 0, 0, 0], ["Na", "4e", 0, 0, 0.1947], ["Na", "8g", 0, 0.5, 0.0986], ["O", "4e", 0, 0, 0.0984], ["Br", "2b", 0, 0, 0.5], ["Cl", "4e", 0, 0, 0.3118]], "relaxed_in": "r²SCAN", "starting_structure": "a calculated one, made by putting other elements into a structure from the Materials Project or the Crystallography Open Database and relaxing it with the learned potential PET-OMat"}, "values": {"electron_mass_mₑ": 0.39, "electron_masses_by_direction_mₑ": {"in the ab plane": 0.39, "along c": 0.4}, "electron_density_of_states_mass_mₑ": 0.38, "effective_density_of_conduction_states_at_300_K_per_cm3": 6e+18, "conduction_bottom_at": "Γ", "distance_to_the_next_conduction_band_eV": 1.32, "hole_mass_mₑ": 6.0, "hole_masses_by_direction_mₑ": {"in the ab plane": 4.0, "along c": "over 50"}, "hole_density_of_states_mass_mₑ": 9.5, "effective_density_of_valence_states_at_300_K_per_cm3": 7.3e+20, "valence_top_at": "Γ", "distance_to_the_next_valence_band_eV": 0.0}, "ground_state": {"method": "r²SCAN", "program": "dft", "energy_above_hull_meV_per_atom": 11, "magnetic_order": "none"}, "notes_on_the_results": {"notes": ["Holes, whose edge lies at Γ: 4.01 mₑ in the ab plane and 420 along c, with a harmonic mean of 5.99. Their density-of-states mass, with all bands and valleys, is 9.46 mₑ. Two bands meet at the edge, to within 5 meV."]}, "run_times": {"this_property": ["r²SCAN single point with band energies, 2 runs (12 atoms, 49 k-points): 6 s (bands at 19 k-points) and 7 s (bands at 30 k-points) on 4 vCPUs (AMD EPYC).", "r²SCAN single point with band energies, 4 runs (12 atoms, 49 k-points): from 4 s (bands at 87 k-points) to 14 s (bands at 93 k-points) on 16 vCPUs, summing to 38 s.", "BoltzTraP2, band interpolation and Boltzmann transport (12 atoms, 7 bands, 209 irreducible k-points): 12 s on 4 vCPUs (Intel Xeon).", "Together these used 12 vCPU-minutes."]}}